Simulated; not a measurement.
{"series": "added HX (6.5 per nm², or 1 for each (1×1) cell of the unreconstructed face), on bare Si₀.₅Ge₀.₅(100), with buckled dimers (p(2×2))", "what_changes": "the halogen X", "about": "These values are gathered from the members' own records, and the series may have further members that aren't given here. A pair of members is compared in the methods that have both. The methods disagree on it if two put it in opposite orders, each by more than any stated margin, and it's otherwise too close to tell if one is within that margin. Signs are counted likewise. A percentage is null where the mean size is within the margin. Agreement between methods doesn't show that they're right.", "quantities": [{"quantity": "the mean energy of HX(g) → HX(surface, split or whole), in eV", "methods_and_checks": ["r²SCAN+rVV10, on the lowest structures that a search on learned potentials and DFT's relaxations found. A mean or a change counts from the starting surface. RPBE, rev-vdW-DF2 and HSE06 are single points on the r²SCAN+rVV10 structures and lattice, and of those only rev-vdW-DF2 has dispersion. The cell keeps the untreated lattice, so a modified layer can be strained. Energies have no zero-point, thermal or spin–orbit terms, and none is a barrier. Against measurements, r²SCAN+rVV10 overbound atoms on metals by a mean 12% of their bonds (28% for halogens), where RPBE erred by 5%, and its shifts of levels were off by 38%. Both missed our marks. No binding energy was checked on a semiconductor."], "members": [{"member": "F", "note": "Back bonds broken in the cell: 7. Added atoms that lie beneath a neighbour: 0. Atoms other than H, N, O, S and halogens that lie over 1.2 Å from the starting places that they best match: 1 Ge (up to 4.1 Å) and 2 Si (up to 5.9 Å; 2 lifted by over 1.5 Å, and at most 3.3). Still whole: 0 of the 8 HF. New bonds among the surface's own atoms: 2 Ge–Ge and 1 Ge–Si.", "r²SCAN+rVV10": -2.21, "RPBE": -1.66, "rev-vdW-DF2": -1.91, "HSE06": -2.0}, {"member": "Cl", "note": "Back bonds broken in the cell: 7. Added atoms that lie beneath a neighbour: 0. Atoms other than H, N, O, S and halogens that lie over 1.2 Å from the starting places that they best match: 1 Ge (up to 4.1 Å) and 2 Si (up to 5.9 Å; 2 lifted by over 1.5 Å, and at most 3.5). Still whole: 0 of the 8 HCl. New bonds among the surface's own atoms: 2 Ge–Ge and 1 Ge–Si.", "r²SCAN+rVV10": -1.77, "RPBE": -1.17, "rev-vdW-DF2": -1.54, "HSE06": -1.55}], "agreement": {"margin": 0.03, "all methods": {"on_each_member's_sign": {"agree": 2, "disagree": 0}, "on_each_pair's_order": {"agree": 1, "disagree": 0}}, "RPBE against r²SCAN+rVV10": {"on_each_member's_sign": {"agree": 2, "disagree": 0}, "on_each_pair's_order": {"agree": 1, "disagree": 0}, "mean_difference": 0.575, "mean_absolute_difference_as_percent_of_the_mean_size": 28.9, "mean_absolute_difference_in_changes_between_members_as_percent_of_their_mean_size": 11.4}, "rev-vdW-DF2 against r²SCAN+rVV10": {"on_each_member's_sign": {"agree": 2, "disagree": 0}, "on_each_pair's_order": {"agree": 1, "disagree": 0}, "mean_difference": 0.265, "mean_absolute_difference_as_percent_of_the_mean_size": 13.3, "mean_absolute_difference_in_changes_between_members_as_percent_of_their_mean_size": 15.9}, "HSE06 against r²SCAN+rVV10": {"on_each_member's_sign": {"agree": 2, "disagree": 0}, "on_each_pair's_order": {"agree": 1, "disagree": 0}, "mean_difference": 0.215, "mean_absolute_difference_as_percent_of_the_mean_size": 10.8, "mean_absolute_difference_in_changes_between_members_as_percent_of_their_mean_size": 2.3}}}, {"quantity": "the rise of the vacuum level over the slab's inside, in eV", "methods_and_checks": ["r²SCAN+rVV10, on the lowest structures that a search on learned potentials and DFT's relaxations found. A mean or a change counts from the starting surface. RPBE, rev-vdW-DF2 and HSE06 are single points on the r²SCAN+rVV10 structures and lattice, and of those only rev-vdW-DF2 has dispersion. The cell keeps the untreated lattice, so a modified layer can be strained. Energies have no zero-point, thermal or spin–orbit terms, and none is a barrier. Against measurements, r²SCAN+rVV10 overbound atoms on metals by a mean 12% of their bonds (28% for halogens), where RPBE erred by 5%, and its shifts of levels were off by 38%. Both missed our marks. No binding energy was checked on a semiconductor. A rebuilt layer's shift of levels depends on the structure that its search ended in, which all the methods share. In 76 such layers a second search moved it by a mean 22% (0.24 eV) in r²SCAN+rVV10, and by up to 2 eV, with a change of sign. It moved 78 plain overlayers' shifts by a mean 4%, and seven of those by 0.05 to 0.5 eV."], "members": [{"member": "F", "r²SCAN+rVV10": 0.53, "RPBE": 0.62, "rev-vdW-DF2": 0.64, "HSE06": 0.65}, {"member": "Cl", "r²SCAN+rVV10": 0.31, "RPBE": 0.42, "rev-vdW-DF2": 0.42, "HSE06": 0.42}], "agreement": {"margin": 0.03, "all methods": {"on_each_member's_sign": {"agree": 2, "disagree": 0}, "on_each_pair's_order": {"agree": 1, "disagree": 0}}, "RPBE against r²SCAN+rVV10": {"on_each_member's_sign": {"agree": 2, "disagree": 0}, "on_each_pair's_order": {"agree": 1, "disagree": 0}, "mean_difference": 0.1, "mean_absolute_difference_as_percent_of_the_mean_size": 23.8, "mean_absolute_difference_in_changes_between_members_as_percent_of_their_mean_size": 9.1}, "rev-vdW-DF2 against r²SCAN+rVV10": {"on_each_member's_sign": {"agree": 2, "disagree": 0}, "on_each_pair's_order": {"agree": 1, "disagree": 0}, "mean_difference": 0.11, "mean_absolute_difference_as_percent_of_the_mean_size": 26.2, "mean_absolute_difference_in_changes_between_members_as_percent_of_their_mean_size": 0.0}, "HSE06 against r²SCAN+rVV10": {"on_each_member's_sign": {"agree": 2, "disagree": 0}, "on_each_pair's_order": {"agree": 1, "disagree": 0}, "mean_difference": 0.115, "mean_absolute_difference_as_percent_of_the_mean_size": 27.4, "mean_absolute_difference_in_changes_between_members_as_percent_of_their_mean_size": 4.5}}}, {"quantity": "the energy to take off SiX₃(g), in eV", "methods_and_checks": ["r²SCAN+rVV10. Each value is one local removal from the lowest structure that a search found, with ligands from within 5 Å. What stays behind was only relaxed, so a value is an upper bound, and can jump by several eV between members with the atom that was within reach and how well its hole heals. All the methods share those structures, so their agreement doesn't make such a jump a trend in etching. None has been checked against a measurement. RPBE, rev-vdW-DF2 and HSE06 are single points on the r²SCAN+rVV10 structures and lattice, and of those only rev-vdW-DF2 has dispersion. The cell keeps the untreated lattice, so a modified layer can be strained. Energies have no zero-point, thermal or spin–orbit terms, and none is a barrier."], "members": [{"member": "F", "note": "Bonds cut: 1 Ge–Si. It had 3 of its 3 ligands already.", "r²SCAN+rVV10": 3.06, "RPBE": 2.42, "rev-vdW-DF2": 2.93, "HSE06": 2.84}, {"member": "Cl", "note": "Bonds cut: 1 Ge–Si. It had 3 of its 3 ligands already.", "r²SCAN+rVV10": 2.89, "RPBE": 1.88, "rev-vdW-DF2": 2.82, "HSE06": 2.45}], "agreement": {"margin": 0.03, "all methods": {"on_each_member's_sign": {"agree": 2, "disagree": 0}, "on_each_pair's_order": {"agree": 1, "disagree": 0}}, "RPBE against r²SCAN+rVV10": {"on_each_member's_sign": {"agree": 2, "disagree": 0}, "on_each_pair's_order": {"agree": 1, "disagree": 0}, "mean_difference": -0.825, "mean_absolute_difference_as_percent_of_the_mean_size": 27.7, "mean_absolute_difference_in_changes_between_members_as_percent_of_their_mean_size": 217.6}, "rev-vdW-DF2 against r²SCAN+rVV10": {"on_each_member's_sign": {"agree": 2, "disagree": 0}, "on_each_pair's_order": {"agree": 1, "disagree": 0}, "mean_difference": -0.1, "mean_absolute_difference_as_percent_of_the_mean_size": 3.4, "mean_absolute_difference_in_changes_between_members_as_percent_of_their_mean_size": 35.3}, "HSE06 against r²SCAN+rVV10": {"on_each_member's_sign": {"agree": 2, "disagree": 0}, "on_each_pair's_order": {"agree": 1, "disagree": 0}, "mean_difference": -0.33, "mean_absolute_difference_as_percent_of_the_mean_size": 11.1, "mean_absolute_difference_in_changes_between_members_as_percent_of_their_mean_size": 129.4}}}, {"quantity": "the energy to take off GeH(g), in eV", "methods_and_checks": ["r²SCAN+rVV10. Each value is one local removal from the lowest structure that a search found, with ligands from within 5 Å. What stays behind was only relaxed, so a value is an upper bound, and can jump by several eV between members with the atom that was within reach and how well its hole heals. All the methods share those structures, so their agreement doesn't make such a jump a trend in etching. None has been checked against a measurement. RPBE, rev-vdW-DF2 and HSE06 are single points on the r²SCAN+rVV10 structures and lattice, and of those only rev-vdW-DF2 has dispersion. The cell keeps the untreated lattice, so a modified layer can be strained. Energies have no zero-point, thermal or spin–orbit terms, and none is a barrier."], "members": [{"member": "F", "note": "Bonds cut: 3 Ge–Ge, 1 Ge–Si and 1 Si–H. It had none of its 1 ligand, and took 1 from other atoms.", "r²SCAN+rVV10": 4.38, "RPBE": 3.51, "rev-vdW-DF2": 4.14, "HSE06": 4.05}, {"member": "Cl", "note": "Bonds cut: 1 Ge–Ge, 3 Ge–Si and 1 Si–H. It had none of its 1 ligand, and took 1 from other atoms.", "r²SCAN+rVV10": 4.3, "RPBE": 3.28, "rev-vdW-DF2": 3.99, "HSE06": 3.93}], "agreement": {"margin": 0.03, "all methods": {"on_each_member's_sign": {"agree": 2, "disagree": 0}, "on_each_pair's_order": {"agree": 1, "disagree": 0}}, "RPBE against r²SCAN+rVV10": {"on_each_member's_sign": {"agree": 2, "disagree": 0}, "on_each_pair's_order": {"agree": 1, "disagree": 0}, "mean_difference": -0.945, "mean_absolute_difference_as_percent_of_the_mean_size": 21.8, "mean_absolute_difference_in_changes_between_members_as_percent_of_their_mean_size": 187.5}, "rev-vdW-DF2 against r²SCAN+rVV10": {"on_each_member's_sign": {"agree": 2, "disagree": 0}, "on_each_pair's_order": {"agree": 1, "disagree": 0}, "mean_difference": -0.275, "mean_absolute_difference_as_percent_of_the_mean_size": 6.3, "mean_absolute_difference_in_changes_between_members_as_percent_of_their_mean_size": 87.5}, "HSE06 against r²SCAN+rVV10": {"on_each_member's_sign": {"agree": 2, "disagree": 0}, "on_each_pair's_order": {"agree": 1, "disagree": 0}, "mean_difference": -0.35, "mean_absolute_difference_as_percent_of_the_mean_size": 8.1, "mean_absolute_difference_in_changes_between_members_as_percent_of_their_mean_size": 50.0}}}, {"quantity": "the energy to take off SiX₄(g), in eV", "methods_and_checks": ["r²SCAN+rVV10. Each value is one local removal from the lowest structure that a search found, with ligands from within 5 Å. What stays behind was only relaxed, so a value is an upper bound, and can jump by several eV between members with the atom that was within reach and how well its hole heals. All the methods share those structures, so their agreement doesn't make such a jump a trend in etching. None has been checked against a measurement. RPBE, rev-vdW-DF2 and HSE06 are single points on the r²SCAN+rVV10 structures and lattice, and of those only rev-vdW-DF2 has dispersion. The cell keeps the untreated lattice, so a modified layer can be strained. Energies have no zero-point, thermal or spin–orbit terms, and none is a barrier."], "members": [{"member": "F", "note": "Bonds cut: 1 Si–F and 1 Ge–Si. It had 3 of its 4 ligands, and took 1 from other atoms. With the rest in its lowest known form it would be 2.13 eV in r²SCAN+rVV10.", "r²SCAN+rVV10": 2.27, "RPBE": 1.48, "rev-vdW-DF2": 1.92, "HSE06": 2.0}, {"member": "Cl", "note": "Bonds cut: 1 Si–Cl and 1 Ge–Si. It had 3 of its 4 ligands, and took 1 from other atoms.", "r²SCAN+rVV10": 2.53, "RPBE": 1.18, "rev-vdW-DF2": 2.2, "HSE06": 1.98}], "agreement": {"margin": 0.03, "all methods": {"on_each_member's_sign": {"agree": 2, "disagree": 0}, "on_each_pair's_order": {"agree": 0, "disagree": 1}}, "RPBE against r²SCAN+rVV10": {"on_each_member's_sign": {"agree": 2, "disagree": 0}, "on_each_pair's_order": {"agree": 0, "disagree": 1}, "mean_difference": -1.07, "mean_absolute_difference_as_percent_of_the_mean_size": 44.6, "mean_absolute_difference_in_changes_between_members_as_percent_of_their_mean_size": 215.4}, "rev-vdW-DF2 against r²SCAN+rVV10": {"on_each_member's_sign": {"agree": 2, "disagree": 0}, "on_each_pair's_order": {"agree": 1, "disagree": 0}, "mean_difference": -0.34, "mean_absolute_difference_as_percent_of_the_mean_size": 14.2, "mean_absolute_difference_in_changes_between_members_as_percent_of_their_mean_size": 7.7}, "HSE06 against r²SCAN+rVV10": {"on_each_member's_sign": {"agree": 2, "disagree": 0}, "on_each_pair's_order": {"agree": 0, "disagree": 0, "too_close_to_tell": 1}, "mean_difference": -0.41, "mean_absolute_difference_as_percent_of_the_mean_size": 17.1, "mean_absolute_difference_in_changes_between_members_as_percent_of_their_mean_size": 107.7}}}, {"quantity": "the energy to take off GeX₄(g), in eV", "methods_and_checks": ["r²SCAN+rVV10. Each value is one local removal from the lowest structure that a search found, with ligands from within 5 Å. What stays behind was only relaxed, so a value is an upper bound, and can jump by several eV between members with the atom that was within reach and how well its hole heals. All the methods share those structures, so their agreement doesn't make such a jump a trend in etching. None has been checked against a measurement. RPBE, rev-vdW-DF2 and HSE06 are single points on the r²SCAN+rVV10 structures and lattice, and of those only rev-vdW-DF2 has dispersion. The cell keeps the untreated lattice, so a modified layer can be strained. Energies have no zero-point, thermal or spin–orbit terms, and none is a barrier."], "members": [{"member": "F", "note": "Bonds cut: 1 Ge–Ge, 3 Ge–Si and 4 Si–F. It had none of its 4 ligands, and took 4 from other atoms.", "r²SCAN+rVV10": 6.93, "RPBE": 5.91, "rev-vdW-DF2": 6.73, "HSE06": 6.58}, {"member": "Cl", "note": "Bonds cut: 1 Ge–Ge, 3 Ge–Si and 4 Si–Cl. It had none of its 4 ligands, and took 4 from other atoms.", "r²SCAN+rVV10": 4.58, "RPBE": 3.19, "rev-vdW-DF2": 4.48, "HSE06": 3.92}], "agreement": {"margin": 0.03, "all methods": {"on_each_member's_sign": {"agree": 2, "disagree": 0}, "on_each_pair's_order": {"agree": 1, "disagree": 0}}, "RPBE against r²SCAN+rVV10": {"on_each_member's_sign": {"agree": 2, "disagree": 0}, "on_each_pair's_order": {"agree": 1, "disagree": 0}, "mean_difference": -1.2, "mean_absolute_difference_as_percent_of_the_mean_size": 20.9, "mean_absolute_difference_in_changes_between_members_as_percent_of_their_mean_size": 15.7}, "rev-vdW-DF2 against r²SCAN+rVV10": {"on_each_member's_sign": {"agree": 2, "disagree": 0}, "on_each_pair's_order": {"agree": 1, "disagree": 0}, "mean_difference": -0.15, "mean_absolute_difference_as_percent_of_the_mean_size": 2.6, "mean_absolute_difference_in_changes_between_members_as_percent_of_their_mean_size": 4.3}, "HSE06 against r²SCAN+rVV10": {"on_each_member's_sign": {"agree": 2, "disagree": 0}, "on_each_pair's_order": {"agree": 1, "disagree": 0}, "mean_difference": -0.505, "mean_absolute_difference_as_percent_of_the_mean_size": 8.8, "mean_absolute_difference_in_changes_between_members_as_percent_of_their_mean_size": 13.2}}}]}